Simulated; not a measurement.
{"formula": "Zr2PdZn3", "space_group": "Fmmm", "property": "Bader charges", "method": {"name": "r²SCAN, with Bader's analysis of the density", "program": "our DFT code", "known_error": "In our tests on over 100 crystals, our DFT code's and VASP's mean charges of an element differed by 0.01 e in the median, and by about 0.3 e at most, in perchlorates, where our DFT code's match a calculation with all the electrons."}, "notes": ["Sites are numbered by element in the order of the structure's list, and are given only where an element's atoms differ by 0.05 e or more.", "A Bader charge is not an oxidation state: in a salt it's usually smaller, and in an alloy it also counts how the atoms share the space.", "Our own script averages the atoms' charges, and gives any maximum of the density on a bond between two like atoms of a non-metal or metalloid to those atoms.", "Electrons between the atoms, as in an electride, count as an atom's unless the density has a maximum there."], "values": {"mean_charges_e": {"Zr": 1.26, "Pd": -1.17, "Zn": -0.45}, "charges_of_unlike_sites_e": {"Zr1": 1.28, "Zr2": 1.23, "Zn1": -0.35, "Zn2": -0.49}, "mean_basin_volumes_Å3": {"Zr": 15.2, "Pd": 20.8, "Zn": 16.3}}, "structure": {"cell": {"a": 5.762, "b": 8.966, "c": 15.502}, "sites": [["Zr", "8f", 0.25, 0.25, 0.25], ["Zr", "8g", 0.2454, 0, 0], ["Pd", "8i", 0, 0, 0.1666], ["Zn", "8i", 0, 0, 0.3353], ["Zn", "16m", 0, 0.2474, 0.4178]], "relaxed_in": "r²SCAN", "starting_structure": "a calculated one from the Alexandria database"}, "ground_state": {"method": "r²SCAN", "program": "our DFT code", "energy_above_hull_meV_per_atom": 44, "magnetic_order": "none"}, "run_times": {"this_property": ["Our DFT code, r²SCAN single point with Bader charges (12 atoms, 504 k-points): 17 s on 16 vCPUs (AMD EPYC)."]}}